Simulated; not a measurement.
{"formula": "CsC2N7O6", "space_group": "P-1", "property": "elastic stiffness", "method": {"name": "r²SCAN, from the stresses under strains of about 1% with the atoms relaxed, at 0 K", "program": "dft", "known_error": "In our tests of r²SCAN on semiconductors and insulators without moments, the bulk modulus was typically 6% from the measured one (167 crystals), and the shear modulus 4%, mostly too high (57)."}, "notes": ["The constants are the independent ones, in Voigt's notation, with x along a and y in the plane of a and b.", "The first three moduli are a polycrystal's, as Hill's means of Reuss's and Voigt's bounds, and they give the sound speeds and the Debye temperature. The hydrostatic bulk modulus is a single crystal's, in the limit of zero pressure. The minimum conductivity is Cahill's estimate of what vibrations alone would carry in the same solid fully disordered, at high temperature, and isn't the crystal's.", "An elastically stable crystal can still have unstable vibrations.", "The remaining notes are on the crystal's structure and ground state.", "The gap in r²SCAN is typically 20 to 30% too narrow, by our tests."], "values": {"bulk_modulus_GPa": 9.1, "shear_modulus_GPa": 4.5, "young_modulus_GPa": 11.6, "poisson_ratio": 0.29, "elastically_stable": true, "elastic_constants_GPa": {"C11": 11.7, "C12": 6.3, "C13": 6.4, "C22": 17.6, "C23": 3.0, "C33": 22.0, "C44": 3.6, "C55": 3.3, "C66": 5.7, "C14": 0.2, "C15": 0.5, "C16": -0.3, "C24": 0.1, "C25": -0.4, "C26": 0.5, "C34": -0.5, "C35": -0.1, "C36": -0.9, "C45": -0.6, "C46": 0.1, "C56": -0.4}, "density_g_per_cm3": 2.46, "hydrostatic_bulk_modulus_GPa": 8.9, "bulk_modulus_bounds_GPa": [8.9, 9.2], "shear_modulus_bounds_GPa": [4.1, 4.9], "universal_anisotropy_index": 0.96, "bulk_over_shear_modulus": 2.01, "young_moduli_along_x_y_z_GPa": [7.9, 14.0, 18.2], "linear_compressibilities_along_x_y_z_per_TPa": [54.1, 33.0, 25.3], "longitudinal_sound_speed_km_per_s": 2.47, "transverse_sound_speed_km_per_s": 1.35, "mean_sound_speed_km_per_s": 1.51, "debye_temperature_K": 183, "minimum_lattice_thermal_conductivity_W_per_m_K": 0.48}, "structure": {"cell": {"a": 6.04, "b": 7.849, "c": 10.231, "alpha": 83.8, "beta": 78.85, "gamma": 87.55}, "sites": [["Cs", "2i", 0.2356, 0.2025, 0.3323], ["C", "2i", 0.3365, 0.2812, 0.774], ["C", "2i", 0.4927, 0.7029, 0.3491], ["N", "2i", 0.1647, 0.1439, 0.7651], ["N", "2i", 0.2064, 0.4481, 0.8098], ["N", "2i", 0.2283, 0.6233, 0.5056], ["N", "2i", 0.2859, 0.7788, 0.5233], ["N", "2i", 0.3551, 0.5721, 0.3952], ["N", "2i", 0.4368, 0.2165, 0.9021], ["N", "2i", 0.4533, 0.833, 0.4252], ["O", "2i", -0.0026, 0.5522, 0.1724], ["O", "2i", 0.0633, 0.1729, 0.674], ["O", "2i", 0.1475, 0.021, 0.8487], ["O", "2i", 0.3249, 0.5648, 0.8194], ["O", "2i", 0.3347, 0.2611, 0.0073], ["O", "2i", 0.396, 0.874, 0.1164]], "relaxed_in": "r²SCAN", "starting_structure": "a measured one from the Crystallography Open Database"}, "ground_state": {"method": "r²SCAN", "program": "dft", "energy_above_hull_meV_per_atom": 728, "magnetic_order": "none"}, "run_times": {"this_property": ["r²SCAN relaxation in a fixed cell for the elastic constants, 13 runs (32 atoms, 40 k-points): from 15 s (2 steps) to 89 s (10 steps) on 16 vCPUs, summing to 11 min."]}}